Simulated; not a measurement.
{"formula": "Ba3Al2N4", "space_group": "Pnna", "property": "electric field gradients and quadrupole couplings", "method": {"name": "r²SCAN", "program": "dft", "known_error": "In our tests on 74 crystals, 83 quadrupole couplings of various elements lay typically 10% from the measured ones, and within 25% four times in five, though small ones can be far off."}, "notes": ["The gradients are for atoms at rest. Vzz is the tensor's principal value of largest size. A coupling is the size of eQVzz/h, for the isotope's tabulated quadrupole moment Q (Stone, IAEA, INDC(NDS)-0833, 2021). A site's number counts its element's sites in the structure's order.", "The remaining notes are on the crystal's structure and ground state.", "The gap in r²SCAN is typically 20 to 30% too narrow, by our tests."], "caution": "Some of these results are doubtful; see the notes after them.", "structure": {"cell": {"a": 6.208, "b": 10.192, "c": 10.07}, "sites": [["Ba", "4c", 0.25, 0, 0.0925], ["Ba", "8e", 0.1174, 0.156, 0.4144], ["Al", "4c", 0.25, 0, 0.7682], ["Al", "4d", 0.6736, 0.25, 0.25], ["N", "8e", 0.0354, 0.0991, 0.6721], ["N", "8e", 0.1436, 0.6452, 0.633]], "relaxed_in": "r²SCAN", "starting_structure": "a calculated one from the Materials Project"}, "values": {"sites": {"Ba1": {"Vzz_1e21_V_per_m2": 13.4, "asymmetry": 0.15, "isotope": "137Ba", "quadrupole_coupling_size_MHz": 76.2, "highest_NQR_line_MHz": 38.3}, "Ba2": {"Vzz_1e21_V_per_m2": -10.7, "asymmetry": 0.95, "isotope": "137Ba", "quadrupole_coupling_size_MHz": 61.2, "highest_NQR_line_MHz": 34.9}, "Al1": {"Vzz_1e21_V_per_m2": -1.79, "asymmetry": 0.15, "Vzz_axis": "at 42° to its shortest bond (to N)", "isotope": "27Al", "quadrupole_coupling_size_MHz": 6.34, "highest_NQR_line_MHz": 1.89}, "Al2": {"Vzz_1e21_V_per_m2": -2.17, "asymmetry": 0.01, "Vzz_axis": "at 32° to its shortest bond (to N)", "isotope": "27Al", "quadrupole_coupling_size_MHz": 7.68, "highest_NQR_line_MHz": 2.3}, "N1": {"Vzz_1e21_V_per_m2": -1.58, "asymmetry": 0.93, "isotope": "14N", "quadrupole_coupling_size_MHz": 0.779, "highest_NQR_line_MHz": 0.766}, "N2": {"Vzz_1e21_V_per_m2": 1.64, "asymmetry": 0.58, "isotope": "14N", "quadrupole_coupling_size_MHz": 0.81, "highest_NQR_line_MHz": 0.725}}}, "ground_state": {"method": "r²SCAN", "program": "dft", "energy_above_hull_meV_per_atom": 0, "magnetic_order": "none"}, "notes_on_the_results": {"notes": ["By Löwdin's projections, Al1's p orbital along the axis of Vzz holds 0.49 electrons, and the two across it 0.52 each on average; Al2's p orbital along the axis of Vzz holds 0.49 electrons, and the two across it 0.50 each on average. These counts move charge from anions to cations, so they compare only between sites with like neighbours, and to about 0.03 electron. In our tests an imbalance of under 0.2 electron followed the gradient poorly.", "Where the asymmetry is near 1, Vzz's sign and axis say little."]}, "run_times": {"this_property": ["r²SCAN single point with electric field gradients (36 atoms, 60 k-points): 15 s on 16 vCPUs (AMD EPYC).", "r²SCAN single point (36 atoms, 60 k-points): 24 s on 16 vCPUs (AMD EPYC).", "Together these used 10 vCPU-minutes."]}}